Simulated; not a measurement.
{"molecule": "Bi(SiH3)3", "what": "The cross section and rate for the ionisation of tris(silyl)bismuth by electrons, with its polarisability, in the gas", "formula": "H9BiSi3", "ligands": {"SiH3": "silyl"}, "about": "Each species is calculated as one molecule in vacuum, in its lowest form found. Molecules are chosen to fill series, and some have never been made.", "series": ["The ions of M(SiH3)3, in the gas", "The ions of BiX3, in the gas", "The ions of Bi(SiH3)ₙ, in the gas"], "method": {"structure": "The lowest form found of the neutral, a singlet, from starts that the learned potential OrbMol-v2 proposed. It was relaxed in ωB97X-D3(BJ), in PySCF.", "cross_section": "The binary-encounter-Bethe (BEB) model of Kim and Rudd (Phys. Rev. A 50, 3954), a formula with no fitted constant, on the binding and kinetic energies of Hartree–Fock orbitals from PySCF 2.15.1. Those are in def2-TZVP. The level with the largest share (93%) of the orbital that ωB97X-D3(BJ)'s ion lacks is moved to ωB97M-V's vertical ionisation energy, as is any that lies above that, and the others keep Hartree–Fock's energies, which are often too deep. The rates depend strongly on those levels, so they're rougher than the peak. It's the total over all the ions that a collision gives, but leaves out excitation followed by autoionisation. Orbitals of like energies are listed together. Atoms beyond Ne have that basis uncontracted, and SBKJC core potentials, after Huo and Kim (Chem. Phys. Lett. 319, 576). Ionisation from those cores is left out.", "on_G₀W₀'s_levels": "The same sum, on ωB97X-D3(BJ)'s orbitals in that basis, with their binding energies from PySCF's G₀W₀ (density-fitted, by analytic continuation), and with no level moved. Each estimates a band of the photoelectron spectrum, without spin–orbit coupling, though beyond about 20 eV a real band often breaks up into satellites. Levels that DFT puts deeper than 40 eV only keep DFT's energies, and are marked so. A level's make-up is Löwdin's, in the free atoms' orbitals.", "dipole_and_polarisability": "ωB97M-V without its VV10 term, in PySCF, with all electrons in x2c-TZVPPall and diffuse functions. The polarisability is the electronic part alone, from the dipole in small static fields."}, "checks_against_measurements": ["On 13 measured peak cross sections of main-group molecules (etchants, CO2 and halides of Si, Ga, Ge and Sn), BEB on Hartree–Fock's levels is off by a mean of 1.54 Å² (20.6%), and it misses the limits that were set beforehand (20% in values, 50% in their differences, and 85% of those with the right sign). Its mean signed error is -9.8%, and its largest is 3.71 Å². Its differences between related molecules are 38% off, and 10 of the 11 that are clearly not zero have the right sign. On those 13, BEB on G₀W₀'s levels is off by 22.7%, and misses the limits too. On 7 more (alcohols, oxides of nitrogen and C2H2), which are too few to judge, the two are off by 12.5% and 20.6%, or 16.1% and 19.5% with a rough value for SiMe4.", "The rates, and the cross sections away from the peak, aren't checked.", "On 240 measured photoelectron bands up to 20 eV, of 50 small closed-shell molecules with no metal (matched in order), G₀W₀ is off by a mean of 0.24 eV (1.6%) and at most 1.0 eV, which passes the limit of 3% that was set beforehand. On 58 measured first bands of closed shells, many with heavy atoms, G₀W₀ is off by a mean of 0.15 eV (1.3%) and at most 0.5 eV, which passes the limit of 3% that was set beforehand. Radicals' aren't checked.", "On 16 measured polarisabilities (of hydrides, halides, three metallocenes and OsO4), ωB97M-V is off by a mean of 0.31 Å³ (3.6%), which passes the limit of 6% that was set beforehand, as do its trends. It had no case like this one, so this counts as unchecked."], "vertical_ionisation_energy_eV": {"ωB97M-V": 8.69, "PBE0-D3(BJ)": 8.67, "r²SCAN-D4": 8.65, "B2GP-PLYP-D3(BJ)": 8.68, "CCSD(T)": 8.73}, "Hartree–Fock_orbitals_[binding_eV,kinetic_eV,electrons]": [[9.2, 11.3, 2, "moved to the ionisation energy"], [9.8, 12.4, 4], [13.0, 15.1, 6], [13.5, 13.8, 4], [13.9, 13.0, 2], [18.0, 10.3, 2], [19.3, 9.0, 4], [22.3, 6.2, 2]], "BEB_cross_section_Å²": {"10 eV": 0.503, "12 eV": 2.0, "15 eV": 4.81, "20 eV": 9.52, "30 eV": 15.4, "50 eV": 18.5, "70 eV": 18.2, "100 eV": 16.6, "200 eV": 12.0, "500 eV": 6.53, "1000 eV": 3.84}, "its_peak": {"eV": 56, "Å²": 18.6}, "BEB_rate_coefficient_for_Maxwellian_electrons_m³_per_s": {"kT = 2 eV": {"value": 9.7e-16, "with_the_methods'_highest_and_lowest_ionisation_energies": [9.6e-16, 9.8e-16]}, "kT = 3 eV": {"value": 6.6e-15, "with_the_methods'_highest_and_lowest_ionisation_energies": [6.5e-15, 6.6e-15]}, "kT = 5 eV": {"value": 3.6e-14, "with_the_methods'_highest_and_lowest_ionisation_energies": [3.6e-14, 3.6e-14]}, "kT = 10 eV": {"value": 1.6e-13, "with_the_methods'_highest_and_lowest_ionisation_energies": [1.6e-13, 1.6e-13]}}, "on_G₀W₀'s_levels": {"G₀W₀_levels_[binding_eV,kinetic_eV,electrons,make-up]": [[9.1, 11.7, 2, "56% Bi 6p"], [9.6, 12.6, 4, "40% Bi 6p, 39% Si 3p"], [12.3, 15.1, 6, "59% H 1s, 37% Si 3p"], [12.8, 13.6, 4, "53% H 1s, 42% Si 3p"], [13.1, 12.8, 2, "51% H 1s, 43% Si 3p"], [16.6, 10.2, 2, "35% H 1s, 24% Bi 6s"], [17.6, 8.9, 4, "51% Si 3s, 41% H 1s"], [19.5, 6.3, 2, "48% Bi 6s, 26% Si 3s"]], "BEB_cross_section_Å²": {"10 eV": 0.418, "12 eV": 1.89, "15 eV": 5.34, "20 eV": 10.6, "30 eV": 16.9, "50 eV": 20.0, "70 eV": 19.6, "100 eV": 17.8, "200 eV": 12.7, "500 eV": 6.91, "1000 eV": 4.05}, "its_peak": {"eV": 54, "Å²": 20.0}, "BEB_rate_coefficient_for_Maxwellian_electrons_m³_per_s": {"kT = 2 eV": 9.8e-16, "kT = 3 eV": 7e-15, "kT = 5 eV": 3.9e-14, "kT = 10 eV": 1.8e-13}, "agreement": "Its first level, at 9.14 eV, is 2% above ωB97M-V's vertical ionisation energy without its spin–orbit shift. Its peak is 8% above that on Hartree–Fock's levels, and its rate at kT = 3 eV is 6% above theirs."}, "in_ωB97M-V": {"dipole_moment_D": 0.84, "mean_polarisability_Å³": 21.2}, "atoms_in_ωB97X-D3(BJ)_Å": "Bi 0.000 0.000 0.000; Si 2.072 -0.110 -1.563; H 3.269 -0.543 -0.793; H 1.837 -1.082 -2.664; H 2.350 1.224 -2.159; Si 0.453 -2.519 0.449; H 1.261 -2.693 1.685; H -0.835 -3.244 0.618; H 1.193 -3.122 -0.691; Si -1.354 -0.818 -2.061; H -2.800 -0.926 -1.731; H -0.867 -2.151 -2.503; H -1.195 0.143 -3.185", "run_times": ["ωB97X-D3(BJ) relaxations of a neutral species, with its vibrations, and its single points in four functionals and with spin–orbit coupling, and its ions at that structure, its Hartree–Fock orbitals and its dipole in small fields, in PySCF (13 atoms): 599 s on 8 vCPUs (AMD EPYC).", "ωB97X-D3(BJ) single points of a neutral and its cation, with the neutral's Hartree–Fock orbitals and G0W0 levels, in PySCF (13 atoms): 86 s on 4 vCPUs (AMD EPYC)."]}